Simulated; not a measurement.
{"material": "amorphous Si₀.₈Ga₀.₂O₁.₉ on monolayer WS₂", "family": "amorphous insulators on monolayer channels", "design": {"channel": "WS2", "host": "Si", "guest": "Ga", "share": 0.2, "nitrogen": 0}, "what": "one periodic stack of amorphous Si₀.₈Ga₀.₂O₁.₉ and monolayer WS₂, with two interfaces", "formula": "Ga8W12H8O80S24Si32", "method": "A stack is periodic, with one perfect trigonal prismatic sheet of 12 formula units between the two faces of a film of the insulator. The film was melted and quenched alone by the learned potential PET-MAD, with every mass set to 25 u, and four hydrogens on each face, which extra anions balance (two H₂O in an oxide). Restraints kept it within 21 Å, the anions apart, and each hydrogen on an anion near its face. That potential, with D3's dispersion, laid the sheet on the film and set the stack's height. Then r²SCAN+rVV10 relaxed its atoms for up to about eight steps at Γ, and r²SCAN at one other k-point lined up the sheet and the film's middle by the potentials at their atoms. The insulator's edges are medians over 6 cells of the glass alone, which PET-MAD quenched and r²SCAN relaxed. They are from PBE0 with 1/ε∞ of exact exchange, in one snapshot of PET-MAD's zero-point and 300 K vibrations. The sheet is cut from the 2H crystal, as r²SCAN+rVV10 relaxes that. Its edges are the free sheet's in HSE06, each moved as spin–orbit coupling moves r²SCAN's. The code is our DFT code, but for the crystal, the spin–orbit shifts and the glass's ε∞, which are VASP's.", "check_against_measurements": {"summary": "This method failed its check, against 20 barriers for holes by photoemission on MoS₂ and WS₂ of one or more layers. A change of insulator was 1.31 eV off (root mean square), where 0.5 was allowed and predicting no change gives 1.28. The values were 1.0 eV off, and the worst, one each of TiO₂ and ZnO, 2.5 eV. Three changes of channel on silica were 0.95 eV off, against 0.57. Six conduction edges by internal photoemission were from 0.4 eV too low to 1.4 eV too high. These figures are from before hydrogen was tethered to the anions in the melt. The channel's gap, which the barrier for electrons subtracts, is unchecked, as are the density, the permittivity and the bonds.", "properties": {}}, "caveats": ["The barriers rest on the dipoles of the film's faces, which the potential and the assumed amount of hydrogen set, and the standard errors leave that out. The potential feels no long-range field, and nothing keeps a film unpolarised. So a stack's barriers are for the film's middle, between faces whose own can differ by 2 eV. An insulator that is grown on a sheet may meet it quite differently, and its screening of the sheet's gap isn't included.", "A stack has a gap if r²SCAN gives it over 0.3 eV at its one k-point. The others are averaged in, and the mean is unsound if they are the majority.", "By our own rule, a cell is partly crystallised if its cations' strongest Bragg peak is over half a perfect crystal's. Glassy ones have 0.15 to 0.4 of it, and some lie between.", "The hybrid's gaps of these glasses can miss those of real films by about 2 eV either way. Silica's is 9.9 eV against a measured 8.9 (Afanas'ev and Stesmans, 2000).", "The quick quench leaves defects in some films, such as molecules of water, or silicon with under four anions."], "against_photoemission": "This very pair wasn't compared. In the check's SiO₂ on monolayer WS₂, the barrier for holes is 0.97 eV above one group's measured value. In the check's SiO₂ on multilayer WS₂, the insulator's conduction edge over the channel's valence edge is 0.59 eV above one group's measured value, and the barrier for holes is 0.85 eV above one group's measured value. This design may miss by another amount.", "this_stack": {"electron_barrier_ev": 1.789, "hole_barrier_ev": 4.339, "r2scan_gap_at_one_k_point_ev": 2.468}, "mean_of_all_stacks": {"electron_barrier_ev": 1.771, "hole_barrier_ev": 4.358, "percent_with_a_gap": 93.75}, "partly_crystallised": false, "strongest_bragg_peak_of_the_cations": 0.205, "closest_pair_across_without_hydrogen": {"atoms": "S–O", "angstrom": 2.91}, "hydrogens_on_no_anion": 0, "oxygens_with_two_or_more_hydrogens": 1, "silicons_with_under_four_anions": 0, "quench_ps": 14.1, "structure_from_learned_potential": {"lattice_angstrom": [[10.97, 0.0, 0.0], [-5.485, 9.5, 0.0], [0.0, 0.0, 26.232]], "sites_fractional": [["W", 0.1801, 0.6692, 0.0601], ["S", 0.8469, 0.3359, 0.0004], ["S", 0.8474, 0.337, 0.1184], ["W", 0.3471, 0.0032, 0.0606], ["S", 0.0142, 0.67, 0.0004], ["S", 0.0133, 0.6689, 0.1195], ["W", 0.1803, 0.1697, 0.0601], ["S", 0.8466, 0.8367, 0.0008], ["S", 0.8472, 0.8371, 0.1202], ["W", 0.3477, 0.5039, 0.0602], ["S", 0.0126, 0.1686, 0.001], ["S", 0.0141, 0.1702, 0.1193], ["W", 0.5144, 0.8363, 0.0605], ["S", 0.1803, 0.5027, 0.0009], ["S", 0.1811, 0.5037, 0.1192], ["W", 0.5142, 0.3368, 0.0607], ["S", 0.1805, 0.003, 0.0008], ["S", 0.1798, 0.0035, 0.1196], ["W", 0.6805, 0.6701, 0.0606], ["S", 0.3482, 0.3369, 0.0013], ["S", 0.3465, 0.3368, 0.1199], ["W", 0.8465, 0.0027, 0.0605], ["S", 0.5144, 0.6701, 0.0009], ["S", 0.5134, 0.6697, 0.1202], ["W", 0.6797, 0.1693, 0.06], ["S", 0.3473, 0.8362, 0.0012], ["S", 0.347, 0.836, 0.12], ["W", 0.8468, 0.5038, 0.0596], ["S", 0.5131, 0.1698, 0.0009], ["S", 0.5145, 0.1703, 0.12], ["W", 0.0131, 0.8358, 0.0603], ["S", 0.6792, 0.5032, 0.0007], ["S", 0.681, 0.5034, 0.1198], ["W", 0.0142, 0.3364, 0.06], ["S", 0.6805, 0.0029, 0.0007], ["S", 0.6806, 0.0043, 0.1198], ["O", 0.7588, 0.2637, 0.2294], ["Si", 0.3856, 0.5793, 0.3946], ["Si", 0.9207, 0.7072, 0.6713], ["O", 0.189, 0.1435, 0.4625], ["O", 0.6172, 0.4042, 0.2417], ["Ga", 0.3832, 0.6212, 0.7401], ["Ga", 0.1468, 0.6869, 0.788], ["Si", 0.6567, 0.7441, 0.7938], ["O", 0.5207, 0.6557, 0.4345], ["Si", 0.5364, 0.8529, 0.6455], ["O", 0.9404, 0.2498, 0.7526], ["O", 0.6391, 0.374, 0.5469], ["Si", 0.1918, 0.0542, 0.5119], ["O", 0.5521, 0.6434, 0.7492], ["O", 0.6492, 0.2526, 0.6341], ["O", 0.8226, 0.8965, 0.5615], ["Si", 0.8653, 0.3308, 0.3468], ["O", 0.2593, 0.3782, 0.6036], ["O", 0.4367, 0.7948, 0.6992], ["O", 0.5559, 0.7265, 0.843], ["O", 0.8958, 0.9808, 0.6557], ["O", 0.5659, 0.1015, 0.5511], ["Si", 0.0543, 0.1313, 0.4329], ["O", 0.1207, 0.5072, 0.6166], ["O", 0.3599, 0.7472, 0.2512], ["Si", 0.4833, 0.3824, 0.3834], ["O", 0.1725, 0.145, 0.6619], ["O", 0.8122, 0.1815, 0.4813], ["Si", 0.0811, 0.4393, 0.425], ["O", 0.6519, 0.8197, 0.2468], ["O", 0.1798, 0.7338, 0.5655], ["Si", 0.8885, 0.889, 0.5074], ["O", 0.0462, 0.8692, 0.6796], ["Si", 0.8505, 0.6154, 0.7883], ["O", 0.1849, 0.2927, 0.9039], ["Si", 0.0379, 0.0129, 0.6874], ["O", 0.962, 0.6108, 0.6368], ["O", 0.6635, 0.9551, 0.4238], ["O", 0.3232, 0.0325, 0.505], ["O", 0.779, 0.3912, 0.3157], ["O", 0.8132, 0.8035, 0.3758], ["Si", 0.6729, 0.3077, 0.2687], ["O", 0.0597, 0.3172, 0.5398], ["O", 0.9997, 0.4509, 0.4751], ["O", 0.8525, 0.0839, 0.2281], ["Si", 0.101, 0.3925, 0.7591], ["O", 0.4271, 0.0304, 0.6846], ["O", 0.2696, 0.9888, 0.3068], ["Si", 0.5996, 0.1323, 0.6772], ["O", 0.2136, 0.7616, 0.6631], ["O", 0.7765, 0.4459, 0.7964], ["O", 0.311, 0.6636, 0.8013], ["O", 0.4297, 0.807, 0.5987], ["O", 0.9198, 0.0169, 0.4675], ["Ga", 0.9049, 0.0628, 0.7824], ["O", 0.5602, 0.4669, 0.3304], ["O", 0.4493, 0.5236, 0.2484], ["O", 0.9269, 0.2693, 0.3036], ["O", 0.7585, 0.6824, 0.8097], ["O", 0.36, 0.2581, 0.2776], ["O", 0.1541, 0.3695, 0.8138], ["O", 0.7822, 0.9924, 0.3254], ["O", 0.9563, 0.1179, 0.8479], ["Si", 0.3908, 0.1523, 0.3127], ["Si", 0.3286, 0.7434, 0.5491], ["Si", 0.6995, 0.1113, 0.4349], ["O", 0.5509, 0.0981, 0.4519], ["O", 0.4328, 0.6727, 0.3434], ["O", 0.0658, 0.2831, 0.427], ["O", 0.8614, 0.6354, 0.7255], ["Si", 0.4038, 0.7072, 0.8557], ["Si", 0.3281, 0.8688, 0.7023], ["O", 0.2622, 0.8522, 0.7568], ["Si", 0.4638, 0.023, 0.5028], ["O", 0.0043, 0.6993, 0.8151], ["O", 0.2084, 0.1391, 0.5637], ["O", 0.6403, 0.018, 0.6543], ["Si", 0.2636, 0.2352, 0.6146], ["O", 0.0424, 0.9042, 0.515], ["O", 0.3248, 0.591, 0.8998], ["Si", 0.7919, 0.8476, 0.6208], ["O", 0.029, 0.3589, 0.2119], ["Ga", 0.5344, 0.4298, 0.5804], ["O", 0.5827, 0.4353, 0.4331], ["Ga", 0.6964, 0.8146, 0.4213], ["Ga", 0.5954, 0.5649, 0.4786], ["Ga", 0.4941, 0.689, 0.2786], ["O", 0.4057, 0.8487, 0.8749], ["Si", 0.1178, 0.6527, 0.6196], ["Si", 0.0639, 0.2777, 0.8631], ["Si", 0.9235, 0.3157, 0.5138], ["O", 0.0351, 0.0498, 0.7456], ["O", 0.4169, 0.215, 0.3706], ["O", 0.6746, 0.2039, 0.7294], ["Si", 0.4945, 0.419, 0.2727], ["O", 0.8073, 0.7118, 0.6329], ["O", 0.7655, 0.7501, 0.4775], ["O", 0.6292, 0.7816, 0.6369], ["O", 0.9286, 0.9218, 0.2838], ["O", 0.233, 0.4565, 0.7206], ["O", 0.2879, 0.581, 0.5381], ["O", 0.8362, 0.3215, 0.5618], ["O", 0.3561, 0.4189, 0.3894], ["O", 0.4095, 0.854, 0.5039], ["O", 0.7378, 0.9063, 0.7766], ["O", 0.7602, 0.2134, 0.3861], ["O", 0.0329, 0.065, 0.3756], ["O", 0.5348, 0.56, 0.5418], ["Ga", 0.8287, 0.3435, 0.7589], ["Si", 0.8928, 0.2437, 0.2434], ["Si", 0.7963, 0.9501, 0.2663], ["O", 0.536, 0.1651, 0.2904], ["O", 0.9897, 0.3633, 0.8853], ["Si", 0.6704, 0.2599, 0.5729], ["O", 0.2435, 0.5631, 0.4202], ["O", 0.04, 0.5033, 0.7585], ["O", 0.4291, 0.2979, 0.6251], ["O", 0.0004, 0.4534, 0.3757], ["Si", 0.8982, 0.9463, 0.3441], ["Si", 0.1812, 0.4453, 0.5733], ["H", 0.1744, 0.9696, 0.302], ["H", 0.3817, 0.7957, 0.2185], ["H", 0.1192, 0.3768, 0.224], ["H", 0.3349, 0.799, 0.2749], ["H", 0.2109, 0.2213, 0.9018], ["H", 0.3082, 0.4959, 0.8979], ["H", 0.9234, 0.3255, 0.913], ["H", 0.3895, 0.8527, 0.9109]]}, "structure_after_r2scan": {"lattice_angstrom": [[10.97, 0.0, 0.0], [-5.485, 9.5, 0.0], [0.0, 0.0, 26.232]], "sites_fractional": [["W", 0.1904, 0.6424, 0.0592], ["S", 0.8574, 0.3091, 0.9992], ["S", 0.8569, 0.3089, 0.1176], ["W", 0.3576, 0.9771, 0.0595], ["S", 0.0246, 0.6435, 0.9992], ["S", 0.0238, 0.6421, 0.1191], ["W", 0.1908, 0.1429, 0.0594], ["S", 0.8578, 0.8098, 0.9997], ["S", 0.8575, 0.8092, 0.1195], ["W", 0.3582, 0.4767, 0.0588], ["S", 0.0228, 0.1412, 0.9999], ["S", 0.0247, 0.1434, 0.1193], ["W", 0.5248, 0.8093, 0.0591], ["S", 0.1901, 0.4758, 0.9996], ["S", 0.1925, 0.4766, 0.1185], ["W", 0.5248, 0.3097, 0.0593], ["S", 0.1907, 0.9762, 0.9996], ["S", 0.1908, 0.9765, 0.1193], ["W", 0.6911, 0.6429, 0.0594], ["S", 0.3582, 0.3093, 0.9995], ["S", 0.3581, 0.3103, 0.119], ["W", 0.8572, 0.9759, 0.0597], ["S", 0.5254, 0.6433, 0.9992], ["S", 0.5242, 0.6427, 0.1191], ["W", 0.6898, 0.1418, 0.0588], ["S", 0.3576, 0.81, 0.9999], ["S", 0.3578, 0.8095, 0.1191], ["W", 0.8576, 0.4767, 0.0588], ["S", 0.5234, 0.1426, 0.9992], ["S", 0.5248, 0.1433, 0.1193], ["W", 0.0243, 0.8095, 0.0595], ["S", 0.6907, 0.4765, 0.9992], ["S", 0.6916, 0.4763, 0.119], ["W", 0.0247, 0.3093, 0.0591], ["S", 0.6912, 0.9755, 0.9992], ["S", 0.6899, 0.976, 0.1191], ["O", 0.7579, 0.2739, 0.2311], ["Si", 0.3874, 0.5903, 0.3994], ["Si", 0.9165, 0.713, 0.6698], ["O", 0.1878, 0.1628, 0.4703], ["O", 0.6156, 0.4154, 0.2448], ["Ga", 0.376, 0.6208, 0.7379], ["Ga", 0.1393, 0.6864, 0.7869], ["Si", 0.6511, 0.7476, 0.7905], ["O", 0.521, 0.6655, 0.4401], ["Si", 0.5283, 0.8549, 0.6448], ["O", 0.9338, 0.2513, 0.7488], ["O", 0.5977, 0.3711, 0.5467], ["Si", 0.1969, 0.0646, 0.5153], ["O", 0.5449, 0.6435, 0.7467], ["O", 0.6278, 0.2529, 0.6302], ["O", 0.8113, 0.9076, 0.5632], ["Si", 0.8668, 0.3418, 0.3472], ["O", 0.2468, 0.372, 0.5969], ["O", 0.4308, 0.7998, 0.6988], ["O", 0.5522, 0.7386, 0.839], ["O", 0.8924, 0.9867, 0.6569], ["O", 0.548, 0.1057, 0.5467], ["Si", 0.0551, 0.145, 0.4375], ["O", 0.1162, 0.5105, 0.6169], ["O", 0.3707, 0.7649, 0.2558], ["Si", 0.487, 0.396, 0.3875], ["O", 0.1698, 0.1504, 0.6613], ["O", 0.8011, 0.1887, 0.4808], ["Si", 0.0799, 0.4509, 0.4268], ["O", 0.6597, 0.8287, 0.2526], ["O", 0.176, 0.7367, 0.5648], ["Si", 0.8866, 0.9032, 0.5108], ["O", 0.0431, 0.8743, 0.6785], ["Si", 0.8425, 0.6169, 0.7864], ["O", 0.1794, 0.2952, 0.9003], ["Si", 0.036, 0.0184, 0.6873], ["O", 0.9574, 0.6162, 0.6353], ["O", 0.6657, 0.9614, 0.4236], ["O", 0.3058, 0.019, 0.4964], ["O", 0.7804, 0.4035, 0.3171], ["O", 0.817, 0.8146, 0.3781], ["Si", 0.6729, 0.3188, 0.2705], ["O", 0.0344, 0.3181, 0.5419], ["O", 0.9932, 0.4619, 0.4754], ["O", 0.8523, 0.0933, 0.2307], ["Si", 0.0947, 0.3932, 0.7551], ["O", 0.4177, 0.0334, 0.6842], ["O", 0.2715, 0.0016, 0.3126], ["Si", 0.5887, 0.1364, 0.6739], ["O", 0.2079, 0.764, 0.6628], ["O", 0.769, 0.4473, 0.7933], ["O", 0.3024, 0.661, 0.7986], ["O", 0.4227, 0.7996, 0.5976], ["O", 0.9184, 0.0298, 0.4707], ["Ga", 0.8992, 0.0675, 0.7797], ["O", 0.5626, 0.4803, 0.3344], ["O", 0.4485, 0.5353, 0.2533], ["O", 0.9299, 0.2829, 0.3039], ["O", 0.7504, 0.684, 0.8079], ["O", 0.3608, 0.2702, 0.2826], ["O", 0.1501, 0.3687, 0.8089], ["O", 0.7907, 0.0085, 0.329], ["O", 0.946, 0.1238, 0.8451], ["Si", 0.3934, 0.1649, 0.3171], ["Si", 0.3225, 0.7418, 0.5475], ["Si", 0.6945, 0.1156, 0.433], ["O", 0.541, 0.0946, 0.4476], ["O", 0.4401, 0.6863, 0.3489], ["O", 0.0642, 0.2949, 0.43], ["O", 0.8554, 0.6398, 0.7237], ["Si", 0.397, 0.7092, 0.8527], ["Si", 0.3213, 0.8718, 0.7022], ["O", 0.254, 0.8534, 0.7565], ["Si", 0.4518, 0.0195, 0.498], ["O", 0.9957, 0.6972, 0.8136], ["O", 0.2522, 0.149, 0.5682], ["O", 0.628, 0.022, 0.6501], ["Si", 0.272, 0.2473, 0.6175], ["O", 0.0411, 0.9247, 0.5233], ["O", 0.3251, 0.5941, 0.8972], ["Si", 0.7859, 0.8549, 0.6219], ["O", 0.0277, 0.3666, 0.2114], ["Ga", 0.5333, 0.4574, 0.5878], ["O", 0.5867, 0.4509, 0.4372], ["Ga", 0.6971, 0.8199, 0.4233], ["Ga", 0.5998, 0.5773, 0.4843], ["Ga", 0.4995, 0.7015, 0.2837], ["O", 0.3877, 0.846, 0.8702], ["Si", 0.1133, 0.6564, 0.619], ["Si", 0.0605, 0.2825, 0.8594], ["Si", 0.9069, 0.3256, 0.5128], ["O", 0.0344, 0.0552, 0.7456], ["O", 0.4228, 0.2289, 0.375], ["O", 0.6716, 0.2114, 0.7245], ["Si", 0.495, 0.4309, 0.2768], ["O", 0.8035, 0.7186, 0.6314], ["O", 0.7716, 0.7618, 0.48], ["O", 0.6252, 0.7869, 0.6406], ["O", 0.9377, 0.9387, 0.2877], ["O", 0.226, 0.4589, 0.716], ["O", 0.2751, 0.5776, 0.536], ["O", 0.8121, 0.3394, 0.5564], ["O", 0.3579, 0.4299, 0.394], ["O", 0.4054, 0.8526, 0.5026], ["O", 0.7351, 0.9078, 0.7709], ["O", 0.7604, 0.2213, 0.3854], ["O", 0.0384, 0.0764, 0.3808], ["O", 0.5492, 0.5924, 0.5477], ["Ga", 0.8245, 0.3488, 0.7552], ["Si", 0.8929, 0.2542, 0.2439], ["Si", 0.8034, 0.9634, 0.27], ["O", 0.5373, 0.1768, 0.2935], ["O", 0.993, 0.3761, 0.8796], ["Si", 0.645, 0.2646, 0.5689], ["O", 0.2431, 0.5737, 0.4233], ["O", 0.0336, 0.5046, 0.7552], ["O", 0.4327, 0.3389, 0.6371], ["O", 0.0015, 0.4634, 0.3767], ["Si", 0.9047, 0.9601, 0.3479], ["Si", 0.167, 0.4441, 0.5718], ["H", 0.1776, 0.9812, 0.3041], ["H", 0.3888, 0.8052, 0.2218], ["H", 0.1188, 0.385, 0.2227], ["H", 0.3465, 0.8211, 0.2777], ["H", 0.2108, 0.2278, 0.8975], ["H", 0.307, 0.4982, 0.896], ["H", 0.9312, 0.3459, 0.9087], ["H", 0.3824, 0.8584, 0.9063]]}, "definitions": "The barrier for holes is the channel's valence edge less the insulator's, and that for electrons is the insulator's conduction edge less the channel's. By our own rule, the glass's valence edge passes over one filled level for every 20 anions, which in oxides usually puts it 0.2 to 0.7 eV under the highest, and with nitrogen can put it further. Its conduction edge passes over up to as many empty levels that are spread over fewer than ten atoms.", "run_times": ["r²SCAN and HSE06 on the channel in our DFT code, 2 runs (3 to 12 atoms): 22 to 28 s each on 16 vCPUs (AMD EPYC, Intel Xeon).", "melt, quench and vibrations of the glass with PET-MAD, 6 runs (116 atoms): 928 to 2,333 s each on 4 vCPUs (AMD EPYC, Intel Xeon).", "r²SCAN relaxation of the glass in our DFT code, 6 runs (116 atoms): 116 to 770 s each on 16 vCPUs (AMD EPYC, Intel Xeon).", "levels of the glass in our DFT code, once with HSE06 and twice with dielectric-dependent PBE0, 6 runs (116 atoms): 387 to 1,150 s each on 16 vCPUs (AMD EPYC, Intel Xeon).", "melt and quench of the film with PET-MAD, 16 runs (128 atoms): 1,965 to 2,548 s each on 4 vCPUs (AMD EPYC).", "relaxation of the sheet on the film with PET-MAD and D3, 16 runs (164 atoms): 379 to 715 s each on 4 vCPUs (AMD EPYC).", "r²SCAN+rVV10 relaxation of the stack in our DFT code, 16 runs (164 atoms): 47 to 336 s each on 16 vCPUs (AMD EPYC, Intel Xeon)."]}